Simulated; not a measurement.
{"formula": "YbBO3", "space_group": "R-3c", "property": "dielectric response", "method": {"name": "r²SCAN finite displacements for the vibrations and the Born charges, by forces and Berry phases, and HSE06 perturbation theory for the electronic permittivity, at 0 K, in its magnetic order and averaged over that order's domains", "program": "dft", "known_error": "In our tests of this method on magnetic insulators in which HSE06 gave a value, most of them with a U, the electronic permittivity was typically 5% from the measured one (12 crystals, whose mean errors reached 10%), and the static one typically 7% (15, many measured at room temperature, whose mean errors reached 21%)."}, "notes": ["Perturbation theory here doesn't take r²SCAN with spin, so the electronic permittivity is HSE06's, on the same structure.", "The indices and the reflectance, at normal incidence, hold well below the gap and above the vibrations, and the polarisability is by Clausius and Mossotti's relation. A single permittivity is a mean over directions, and the single index and the reflectance follow from the mean electronic permittivity. The principal indices are listed lowest first, and the birefringence is their spread.", "Tensors have x along a and y in the plane of a and b, and a Born tensor is that of the atom at its site's listed position, with a row for each direction of the field.", "The listed frequencies are harmonic, at Γ and transverse, with each degenerate set given once. Stability away from Γ wasn't calculated.", "The values leave out spin–orbit coupling.", "The remaining notes are on the crystal's structure and ground state.", "The measured crystal that matches it was made under high pressure, and may be only metastable at normal pressure.", "A real form can lie above another if it is made at high pressure or temperature. DFT can also misrank two forms, as r²SCAN puts rutile above anatase, and hcp Co above bcc.", "r²SCAN binds trivalent Yb too weakly, by about 0.6 eV for each Yb atom beyond its usual error, and divalent YbCl₂ by 0.4, in our tests against measurement. It also puts Yb's filled 4f levels too high, which narrows the gap of a compound of divalent Yb or closes it.", "Beside the open 4f shell of trivalent Ce, Eu or Yb, the gap in r²SCAN usually opens at the 4f levels, and was 4 to 8 times too narrow in our tests on five oxides.", "r²SCAN can choose the wrong magnetic order, or give one to a crystal that really has none."], "caution": "Some of these results are doubtful; see the notes after them.", "structure": {"cell": {"a": 4.924, "c": 16.302}, "sites": [["Yb", "6b", 0, 0, 0], ["B", "6a", 0, 0, 0.25], ["O", "18e", 0.2798, 0, 0.25]], "relaxed_in": "r²SCAN", "starting_structure": "a measured one from the Crystallography Open Database"}, "values": {"static_permittivity": 11.3, "electronic_permittivity": 3.14, "ionic_permittivity": 8.11, "refractive_index": 1.77, "principal_refractive_indices": [1.72, 1.799, 1.799], "birefringence": 0.078, "reflectance_below_the_gap": 0.078, "electronic_polarisability_Å3_per_formula_unit": 5.67, "static_permittivity_tensor": [[11.8, 0, 0], [0, 11.8, 0], [0, 0, 10.3]], "electronic_permittivity_tensor": [[3.23, 0, 0], [0, 3.23, 0], [0, 0, 2.96]], "born_charges_e": [{"site": "Yb", "mean": 3.85, "tensor": [[3.79, 0.05, 0], [-0.05, 3.79, 0], [0, 0, 3.98]]}, {"site": "B", "mean": 2.26, "tensor": [[3.01, 0, 0], [0, 3.01, 0], [0, 0, 0.75]]}, {"site": "O", "mean": -2.04, "tensor": [[-2.71, 0, 0], [0, -1.82, -0.57], [0, -0.55, -1.58]]}], "infrared_active_frequencies_cm-1": [103, 154, 169, 297, 322, 614, 720, 1218], "permittivity_that_each_adds": [1.21, 1.58, 1.98, 1.82, 0.7, 0.09, 0.16, 0.58], "other_optical_frequencies_cm-1": [187, 212, 261, 362, 442, 625, 747, 931, 933, 1230], "highest_polar_longitudinal_frequency_cm-1": 1382}, "measured": ["Measured on YbBO3 (phase not stated): refractive index 1.812 (at 589 nm, middle principal value)."], "ground_state": {"method": "r²SCAN", "program": "dft", "energy_above_hull_meV_per_atom": 35, "magnetic_order": "ferromagnetic", "kind_of_order_is_decided_in_this_method": false}, "notes_on_the_results": {"notes": ["Of the 8.11 that the ions add to the mean permittivity, 1.98 comes from the vibration at 169 cm⁻¹ (kinetic energy 55% O and 42% Yb), 1.82 from that at 297 cm⁻¹ (79% O and 13% Yb) and 1.58 from that at 154 cm⁻¹ (77% O and 16% Yb). The lowest vibration that adds 0.1 or more is at 103 cm⁻¹ (70% Yb and 29% O), and adds 1.21. The polar vibrations' mean frequency, weighted by what each adds and taken over inverse squares, is 171 cm⁻¹.", "The lowest optical vibration's kinetic energy is 70% Yb and 29% O, and the highest one's 75% B and 25% O.", "Where the gap without exact exchange is narrow or closed, as it is here, HSE06's electronic permittivity can be far off.", "The structure's symmetry forbids piezoelectricity.", "For comparison, the crystal was relaxed again and calculated wholly in PBEsol, with a U of 5.4 eV on Yb. Its volume there is 1.0% smaller. Its gap on the k-mesh is then 1.46 eV. That gives a mean electronic permittivity of 3.66 and a static one of 12.6, with the lowest vibration at 97 cm⁻¹. That relaxation, and any run in PBEsol with phonons or Berry phases, count in this record's times, but not in its values.", "The remaining notes are on the crystal's structure and ground state.", "The crystal lies 35 meV per atom above another structure of this formula, one built by analogy with a form of ErBO₃, in space group C2/c.", "The magnetic order is undecided, since the lowest states are too close to rank with confidence.", "A distortion to a lower symmetry strains the crystal by up to 0.8% and shifts atoms by up to 0.02 Å, which is averaged out in the structure that is given."]}, "run_times": {"this_property": ["r²SCAN finite-difference Γ-point phonons with their ground state (10 atoms, 320 k-points, spin-polarised): 17 min on 16 vCPUs (AMD EPYC).", "r²SCAN single point with Berry-phase polarisation, with its SCF unconverged, 2 runs (10 atoms, 384 k-points, spin-polarised): 73 s to 3.3 min each on 16 vCPUs (AMD EPYC).", "r²SCAN single point with Berry-phase polarisation, 16 runs (10 atoms, 384 k-points, spin-polarised): 1.8 to 5.8 min each on 16 vCPUs, summing to 71 min.", "HSE06 single point (10 atoms, 72 k-points, spin-polarised): 6.3 min on 16 vCPUs (Intel Xeon).", "HSE06 DFPT permittivity and Born charges with their ground state (10 atoms, 72 k-points, spin-polarised): 12 min on 16 vCPUs (Intel Xeon).", "PBEsol+U single point, 4 runs (10 atoms, spin-polarised): from 6 s (48 k-points, light settings) to 80 s (100 k-points) on 4 vCPUs (AMD EPYC), summing to 1.9 min.", "PBEsol+U search for the lowest filling of the orbitals, 2 runs (10 atoms, 3×3×3 k-mesh, spin-polarised, light settings): 6 to 87 s each on 4 vCPUs (AMD EPYC).", "PBEsol+U relaxation (10 atoms, 100 k-points, spin-polarised, 8 steps): 1.9 min on 4 vCPUs (AMD EPYC).", "PBEsol+U relaxation (10 atoms, 320 k-points, spin-polarised, 2 steps): 42 s on 16 vCPUs (AMD EPYC).", "PBEsol+U single point with band energies (10 atoms, 320 k-points, bands at 157 k-points, spin-polarised): 19 s on 16 vCPUs (AMD EPYC).", "PBEsol+U single point with band energies (10 atoms, 320 k-points, bands at 32 k-points, spin-polarised): 34 s on 4 vCPUs (AMD EPYC).", "PBEsol+U DFPT Γ-point phonons, permittivity and Born charges with their ground state (10 atoms, 144 k-points, spin-polarised): 3.6 min on 16 vCPUs (Intel Xeon).", "Together these used 31 vCPU-hours."]}}